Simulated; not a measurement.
{"formula": "ZnSnP2", "space_group": "I-42d", "property": "the elastic constants, and the bulk, shear and Young's moduli", "method": {"name": "small strains, starting from the crystal as relaxed in r²SCAN", "program": "our DFT code", "run_in": "r²SCAN", "as_run": ["Our DFT code strained the relaxed crystal, in r²SCAN."], "in_general": "The cell is strained slightly along each independent direction, its atoms are relaxed, and the elastic constants are read from the stresses, in the ground state's own method and magnetic order. The moduli are Hill's means for a dense polycrystal at 0 K. They say how a perfect crystal gives at first, and nothing of when it yields or breaks. Our DFT code, VASP or ABINIT gives the forces and stresses, and our own scripts fit the constants to them. Outside our DFT code they also relax the atoms, and they correct VASP's stress for its cutoff."}, "notes": ["Our DFT code strained the relaxed crystal, in r²SCAN."], "values": {"bulk_modulus_in_GPa": 74, "shear_modulus_in_GPa": 44, "Young's_modulus_in_GPa": 109}, "structure": {"cell": {"a": 5.651, "c": 11.324}, "sites": [["Zn", "4a", 0, 0, 0], ["Sn", "4b", 0, 0, 0.5], ["P", "8d", 0.2283, 0.25, 0.125]], "relaxed_in": "r²SCAN", "starting_structure": "a calculated one from the Materials Project"}, "notes_on_the_results": {"notes": ["Elastic constants in GPa (atoms relaxed under strains of about 1%, x along a and y in the plane of a and b): C₁₁ = 112, C₁₂ = 54.0, C₁₃ = 54.1, C₃₃ = 114, C₄₄ = 57.1, C₆₆ = 56.8.", "A polycrystal, by Hill's mean: bulk modulus 73.6 GPa, shear modulus 43.7 GPa, Young's modulus 109 GPa, Poisson's ratio 0.25."]}, "run_times": {"this_calculation": ["Our DFT code, r²SCAN relaxation in a fixed cell for the elastic constants, 2 runs (8 atoms, 5×5×5 k-mesh, 5 steps): 16 to 18 s each on 16 vCPUs (AMD EPYC).", "Our DFT code, r²SCAN relaxation in a fixed cell for the elastic constants, 2 runs (8 atoms, 5×5×5 k-mesh, 6 steps): 99 s to 1.7 min each on 4 vCPUs (AMD EPYC).", "Together these used 23 vCPU-minutes."]}}